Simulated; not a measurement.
{"material": "amorphous SiO₂/largely crystalline HfO₂ with an oxide layer of 50% Ga and 50% Ti", "family": "dipole layers between amorphous silica and largely crystalline hafnia", "design": {"dopant": "Ga", "codopant": "Ti", "share": 50}, "added_cations_1e14_per_cm2": {"Ga": 3.63, "Ti": 3.63}, "method": "Learned potentials made this structure. NEP89 quenched the two films, and PET-MAD relaxed them, and then, with every mass set to 25 u, melted the middle of the stack at 5000 K, held it at 3200 K for 4.5 ps, cooled it to 1400 K in 9 ps and then to 100 K, and relaxed it. r²SCAN at 500 eV (PAW, Γ point, dipole correction) then relaxed it for up to 12 steps, towards 0.12 eV/Å. Atoms tagged 0 stayed where the potentials put them, and those tagged 2 moved as one body. The undoped stacks' and crystalline oxides' values were calculated beforehand in the DFT code, with the same PAW files. A threshold shift is the vacuum step of a blank, which is the same stack with a layer of HfO₂, less this stack's.", "check_against_measurements": "This method missed its check: for six elements, differences between mean shifts were 0.32 V off, where 0.25 was allowed and predicting no change gives 0.44. That supports a large change's direction, and not its size. The other quantities are unchecked. No measured shift was compared for Ga. Measured with Ti alone, in other stacks: about +0.25 V for 1 nm of its oxide (Maeng et al., Applied Physics Letters 96, 082905, 2010).", "limits": "There is no silicon channel, gate metal or fixed charge, and the layer was put at the interface by hand. The potentials have no explicit long-range electrostatics. PET-MAD's energies favour large dipoles more than r²SCAN's do, so it probably exaggerates differences between layers. The slab's free faces can set its gap. The melt's height is fixed by an assumed volume for each oxide, which the added thickness mostly repeats.", "note": "This is one small glass. Its step scatters from glass to glass by 0.6 to 1.2 V, depending on the layer, so only the mean of many is a prediction. A state's shares are as the DFT code divides it among the atoms, and another division would give other shares.", "zero_of_the_shifts": "The blank only adds HfO₂ to HfO₂, which should shift nothing, yet its vacuum step lies 0.26 ± 0.05 V from that of the stack with no layer, for an unknown cause. So the zero of these shifts is unsure by about that much, and those from the blank were mostly more negative than the measured ones.", "threshold_shift_of_all_cells_V": {"mean": 0.102, "standard_error": 0.063, "cells": 127, "mean_from_the_stack_with_no_layer": 0.364}, "r2SCAN": {"vacuum_step_hafnia_less_silica_eV": -1.677, "slab_gap_eV": 3.337, "highest_filled_state_shares": {"O": 0.95, "Si": 0.0, "Hf": 0.05, "Ga": 0.0, "Ti": 0.0}, "lowest_empty_state_shares": {"O": 0.21, "Si": 0.01, "Hf": 0.02, "Ga": 0.01, "Ti": 0.76}, "threshold_shift_V": 0.157, "largest_force_left_eV_per_angstrom": 0.118, "dopants": {"Ga": {"effective_coordination_number": 4.17, "oxygen_bond_angstrom": 1.887, "share_of_its_oxygens_on_Si": 0.27, "share_of_its_oxygens_on_Hf": 0.67}, "Ti": {"effective_coordination_number": 4.1, "oxygen_bond_angstrom": 1.865, "share_of_its_oxygens_on_Si": 0.21, "share_of_its_oxygens_on_Hf": 0.43}}, "Si_O_Si_bridges": 45, "oxygens_on_one_Si": 7, "O_O_bonds": 0}, "structure_from_the_learned_potentials": {"cell_angstrom": [10.5, 10.5, 29.0], "elements": "O Si O Si O O O Si O O Si Si O O Si Si O Si O Si O O O O O O Si O O Si Si O Si O O O O O O O O O Si O Si Si Si Si O O O O O O O O Si Si O O O O Si Si O O Si O O O O Si O O Hf O Hf O O O O O O O Hf Hf O Hf O O O O O O O O O O O Hf O Hf O O O Hf Hf O Hf O Hf O O O O Hf O O O O O Hf Hf Hf O Hf O Hf O O O O O Hf Hf O Hf Hf Hf O Hf O Hf O O Ga O Ti O O O O O O O Ga O O Ti O Ga Ti O Ti Ga O", "tags": "1001101011100111000101100011100111001000000110010111100010001011001111101211211111111112221221112222222121112221222121212221111122212112222111221111111111111111111111", "positions_angstrom": [[1.208, 8.313, 16.203], [8.084, 5.656, 6.661], [2.458, 1.23, 7.857], [0.534, 1.899, 11.832], [4.186, 6.336, 10.039], [4.621, 7.228, 5.566], [2.476, 3.226, 9.88], [8.967, 0.831, 7.245], [3.979, 7.474, 12.487], [4.857, 0.538, 15.588], [2.952, 3.552, 11.4], [7.81, 8.662, 6.862], [7.625, 8.585, 8.496], [8.844, 5.582, 11.01], [3.244, 6.564, 11.358], [6.792, 9.411, 9.607], [8.011, 5.58, 8.289], [2.859, 3.557, 5.828], [8.404, 7.239, 6.334], [6.661, 4.383, 16.351], [5.014, 1.647, 7.304], [5.188, 3.668, 16.359], [10.34, 0.84, 12.856], [6.356, 9.006, 6.23], [0.539, 3.223, 8.025], [4.599, 8.04, 8.029], [5.95, 2.66, 11.128], [9.204, 3.824, 9.499], [6.927, 5.642, 15.473], [5.016, 5.669, 5.98], [3.93, 6.607, 8.456], [6.21, 8.783, 11.001], [1.252, 7.392, 9.306], [2.766, 5.091, 11.881], [9.648, 1.973, 6.297], [4.716, 5.544, 7.558], [0.835, 1.02, 10.476], [10.43, 6.488, 9.013], [6.643, 5.344, 5.896], [5.637, 10.237, 8.819], [2.336, 6.854, 8.213], [2.965, 3.714, 7.439], [6.07, 1.26, 8.451], [7.291, 3.469, 11.526], [4.737, 8.438, 13.59], [10.417, 3.417, 6.507], [4.815, 8.59, 6.5], [9.548, 9.922, 12.604], [9.85, 0.458, 8.54], [9.887, 9.478, 11.064], [7.942, 10.074, 12.866], [9.922, 3.091, 11.838], [1.869, 7.25, 10.806], [3.967, 4.629, 5.233], [7.546, 1.38, 7.803], [0.984, 8.976, 9.105], [6.625, 10.195, 11.878], [3.644, 0.997, 6.715], [3.87, 9.921, 6.285], [9.304, 4.615, 6.276], [4.554, 3.349, 11.527], [1.226, 3.705, 5.524], [9.195, 5.486, 9.383], [8.777, 3.913, 11.066], [8.76, 9.914, 6.457], [3.258, 1.998, 5.468], [0.116, 10.213, 9.763], [5.268, 9.907, 13.042], [5.911, 2.395, 9.564], [5.923, 1.268, 11.986], [6.742, 2.195, 18.372], [2.073, 2.758, 8.392], [8.421, 5.015, 19.844], [3.234, 8.976, 21.945], [8.532, 3.515, 18.466], [8.36, 7.589, 20.12], [1.481, 7.862, 22.231], [1.514, 7.559, 20.137], [1.483, 10.233, 19.724], [10.459, 2.089, 17.826], [10.181, 7.407, 18.294], [6.739, 4.679, 18.001], [4.93, 2.22, 20.179], [1.919, 3.21, 16.282], [3.222, 0.828, 19.678], [3.262, 6.104, 19.65], [4.862, 10.211, 19.794], [10.232, 10.449, 23.333], [8.481, 4.046, 23.76], [4.98, 4.046, 23.767], [3.242, 9.724, 17.755], [8.483, 1.24, 23.708], [1.484, 9.3, 23.757], [10.094, 9.022, 13.854], [3.322, 2.114, 18.19], [10.28, 4.561, 18.184], [10.231, 8.976, 21.944], [8.48, 9.298, 23.759], [4.981, 6.489, 23.71], [3.233, 5.196, 23.336], [10.229, 1.199, 21.749], [3.234, 10.445, 23.336], [1.479, 6.49, 23.702], [8.761, 2.332, 20.041], [1.478, 1.242, 23.706], [10.268, 0.863, 19.556], [10.254, 6.043, 19.695], [10.218, 9.893, 17.864], [6.732, 10.447, 23.336], [3.234, 3.726, 21.945], [8.48, 2.61, 22.234], [8.541, 10.3, 19.776], [6.728, 3.727, 21.946], [3.233, 1.199, 21.754], [4.982, 9.297, 23.763], [1.6, 3.553, 18.432], [6.726, 6.45, 21.754], [5.987, 7.79, 14.312], [6.729, 8.978, 21.944], [1.442, 2.287, 20.053], [10.231, 6.448, 21.749], [8.48, 7.862, 22.233], [6.73, 5.195, 23.338], [1.34, 8.644, 18.372], [5.065, 4.988, 19.897], [8.484, 8.722, 18.356], [4.964, 7.541, 19.818], [3.074, 7.246, 16.027], [1.484, 4.048, 23.759], [3.233, 6.449, 21.752], [4.985, 1.24, 23.712], [10.137, 2.895, 14.756], [8.483, 6.487, 23.703], [4.963, 3.422, 18.552], [6.743, 6.219, 19.586], [10.233, 3.724, 21.944], [4.982, 7.859, 22.235], [1.483, 2.61, 22.232], [10.233, 5.196, 23.333], [4.015, 2.607, 14.111], [6.671, 0.711, 19.658], [1.954, 2.575, 12.27], [4.981, 2.609, 22.236], [6.73, 1.201, 21.752], [7.515, 0.137, 10.432], [4.99, 8.851, 18.37], [1.596, 0.465, 15.571], [8.536, 2.106, 15.007], [9.373, 0.657, 15.683], [8.553, 8.49, 16.162], [3.193, 5.55, 15.181], [7.966, 3.34, 16.344], [2.663, 7.091, 17.981], [1.532, 5.003, 19.926], [7.181, 7.188, 17.877], [3.26, 10.294, 15.942], [6.912, 2.078, 14.232], [3.314, 4.631, 18.17], [10.104, 9.28, 15.657], [6.659, 9.724, 18.183], [3.508, 3.791, 15.403], [0.624, 1.926, 15.972], [4.921, 7.744, 16.81], [5.25, 1.337, 14.039], [6.671, 7.403, 15.981], [3.494, 8.788, 14.681]]}, "structure_after_r2SCAN": {"cell_angstrom": [10.5, 10.5, 29.0], "elements": "O Si O Si O O O Si O O Si Si O O Si Si O Si O Si O O O O O O Si O O Si Si O Si O O O O O O O O O Si O Si Si Si Si O O O O O O O O Si Si O O O O Si Si O O Si O O O O Si O O Hf O Hf O O O O O O O Hf Hf O Hf O O O O O O O O O O O Hf O Hf O O O Hf Hf O Hf O Hf O O O O Hf O O O O O Hf Hf Hf O Hf O Hf O O O O O Hf Hf O Hf Hf Hf O Hf O Hf O O Ga O Ti O O O O O O O Ga O O Ti O Ga Ti O Ti Ga O", "tags": "1001101011100111000101100011100111001000000110010111100010001011001111101211211111111112221221112222222121112221222121212221111122212112222111221111111111111111111111", "positions_angstrom": [[1.392, 7.611, 16.085], [8.084, 5.656, 6.661], [2.458, 1.23, 7.857], [0.405, 1.838, 11.895], [4.195, 6.243, 10.008], [4.621, 7.228, 5.566], [2.467, 3.113, 9.904], [8.967, 0.831, 7.245], [4.091, 7.22, 12.466], [5.011, 0.033, 15.703], [2.902, 3.405, 11.44], [7.81, 8.662, 6.862], [7.625, 8.585, 8.496], [8.763, 5.548, 11.025], [3.261, 6.428, 11.325], [6.77, 9.379, 9.594], [8.011, 5.58, 8.289], [2.859, 3.557, 5.828], [8.404, 7.239, 6.334], [6.881, 3.596, 16.211], [5.014, 1.647, 7.304], [5.385, 2.901, 16.253], [10.128, 0.729, 12.879], [6.356, 9.006, 6.23], [0.539, 3.223, 8.025], [4.599, 8.04, 8.029], [5.902, 2.464, 11.232], [9.191, 3.802, 9.54], [7.036, 4.894, 15.341], [5.016, 5.669, 5.98], [3.93, 6.607, 8.456], [6.181, 8.668, 10.938], [1.261, 7.388, 9.315], [2.747, 4.97, 11.833], [9.648, 1.973, 6.297], [4.716, 5.544, 7.558], [0.732, 0.967, 10.554], [10.43, 6.488, 9.013], [6.643, 5.344, 5.896], [5.637, 10.237, 8.819], [2.336, 6.854, 8.213], [2.965, 3.714, 7.439], [6.07, 1.26, 8.451], [7.219, 3.36, 11.569], [4.94, 8.037, 13.608], [10.417, 3.417, 6.507], [4.815, 8.59, 6.5], [9.588, 9.665, 12.586], [9.85, 0.458, 8.54], [9.91, 9.341, 11.03], [7.988, 9.757, 12.887], [9.797, 3.031, 11.917], [1.913, 7.202, 10.803], [3.967, 4.629, 5.233], [7.546, 1.38, 7.803], [0.984, 8.976, 9.105], [6.674, 9.98, 11.896], [3.644, 0.997, 6.715], [3.87, 9.921, 6.285], [9.304, 4.615, 6.276], [4.481, 3.108, 11.642], [1.226, 3.705, 5.524], [9.181, 5.473, 9.407], [8.684, 3.877, 11.094], [8.76, 9.914, 6.457], [3.258, 1.998, 5.468], [0.082, 10.177, 9.761], [5.433, 9.553, 13.14], [5.882, 2.293, 9.648], [5.926, 1.022, 12.034], [6.97, 1.364, 18.246], [2.073, 2.758, 8.392], [8.631, 4.142, 19.728], [3.462, 8.052, 21.839], [8.753, 2.67, 18.333], [8.594, 6.702, 19.999], [1.71, 6.937, 22.124], [1.732, 6.688, 20.022], [1.674, 9.366, 19.647], [10.666, 1.294, 17.774], [10.396, 6.589, 18.18], [6.951, 3.863, 17.876], [5.165, 1.339, 20.059], [2.115, 2.512, 16.267], [3.436, -0.053, 19.564], [3.486, 5.266, 19.526], [5.099, 9.348, 19.716], [10.46, 9.524, 23.227], [8.709, 3.122, 23.653], [5.208, 3.121, 23.661], [3.432, 8.938, 17.72], [8.712, 0.316, 23.602], [1.712, 8.376, 23.651], [10.272, 8.733, 13.725], [3.527, 1.273, 18.1], [10.51, 3.742, 18.105], [10.459, 8.052, 21.838], [8.709, 8.374, 23.653], [5.209, 5.565, 23.604], [3.461, 4.272, 23.229], [10.457, 0.275, 21.643], [3.462, 9.521, 23.23], [1.707, 5.566, 23.596], [8.946, 1.45, 19.926], [1.706, 0.317, 23.6], [10.472, 0.01, 19.467], [10.458, 5.199, 19.578], [10.422, 9.118, 17.735], [6.96, 9.522, 23.23], [3.462, 2.802, 21.838], [8.708, 1.686, 22.127], [8.765, 9.418, 19.682], [6.956, 2.803, 21.84], [3.462, 0.275, 21.647], [5.21, 8.373, 23.657], [1.825, 2.727, 18.396], [6.954, 5.526, 21.648], [6.188, 7.281, 14.239], [6.957, 8.054, 21.837], [1.669, 1.405, 19.972], [10.46, 5.524, 21.643], [8.708, 6.937, 22.127], [6.958, 4.271, 23.231], [1.531, 7.817, 18.277], [5.301, 4.124, 19.792], [8.706, 7.889, 18.23], [5.19, 6.676, 19.705], [3.272, 6.602, 15.922], [1.713, 3.124, 23.653], [3.461, 5.525, 21.646], [5.213, 0.316, 23.606], [10.369, 2.396, 14.816], [8.711, 5.563, 23.597], [5.198, 2.575, 18.445], [6.973, 5.356, 19.455], [10.461, 2.8, 21.838], [5.21, 6.935, 22.128], [1.712, 1.686, 22.126], [10.461, 4.272, 23.226], [4.022, 1.98, 14.074], [6.908, -0.121, 19.541], [1.834, 2.502, 12.315], [5.209, 1.685, 22.13], [6.958, 0.277, 21.646], [7.56, 0.008, 10.483], [5.222, 8.028, 18.298], [1.736, -0.226, 15.573], [8.815, 1.477, 14.708], [9.548, 0.088, 15.573], [8.822, 7.799, 16.032], [3.387, 4.908, 15.082], [8.224, 2.624, 16.224], [2.871, 6.291, 17.854], [1.762, 4.16, 19.851], [7.413, 6.372, 17.732], [3.437, 9.724, 15.996], [7.042, 1.658, 14.253], [3.542, 3.801, 18.08], [10.334, 8.67, 15.586], [6.884, 8.905, 18.073], [3.66, 3.167, 15.406], [0.781, 1.273, 15.946], [5.123, 6.98, 16.728], [5.388, 0.867, 14.162], [6.826, 6.649, 15.862], [3.732, 8.274, 14.739]]}, "run_times": ["melt and quench of 2 cells with the learned potential PET-MAD, 64 runs (166 atoms): 3,446 to 5,649 s each on 4 vCPUs (AMD EPYC).", "r²SCAN relaxation, 128 runs (166 atoms): 92 to 744 s each on 16 vCPUs (AMD EPYC, Intel Xeon).", "HSE06 single point, 4 runs (166 atoms): 446 to 1,304 s each on 16 vCPUs (AMD EPYC, Intel Xeon)."]}